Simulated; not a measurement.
{"formula": "MgRh2O4", "space_group": "Fd-3m", "property": "Seebeck coefficient against doping and temperature", "of": {"carriers": "holes"}, "method": {"name": "Boltzmann equation at a constant relaxation time, on r²SCAN's bands with spin–orbit coupling", "program": "The DFT code and BoltzTraP2 26.3.1"}, "notes": ["BoltzTraP2 interpolated the bands from 55 k-points that symmetry leaves distinct, and misses further points near the edges by about 1 meV.", "Each mass is that of one parabolic band with as many holes and the same conductivity or Seebeck coefficient.", "While one sign of carrier conducts, the coefficient depends on how the relaxation time changes with energy, and not on its length. The second set of values has scattering in proportion to the density of states, which in doped crystals missed measurements by more, nearly always falling short, and sometimes had the wrong sign.", "Doping only moves the Fermi level in the static crystal's bands, which is crude at 10²¹ per cm³. Phonon drag and polarons are left out, and whether the crystal can be so doped or so heated isn't calculated.", "The remaining notes are on the crystal's structure and ground state.", "In our tests on compounds of Rh, Ir, Pd, Pt or Au with oxygen or a halogen, the gap in r²SCAN was typically 30 to 50% narrower than HSE06's, which may itself be too wide."], "caution": "Some of these results are doubtful; see the notes after them.", "structure": {"origin_choice": 2, "cell": {"a": 8.548}, "sites": [["Mg", "8a", 0.125, 0.125, 0.125], ["Rh", "16d", 0.5, 0.5, 0.5], ["O", "32e", 0.26, 0.26, 0.26]], "relaxed_in": "r²SCAN", "starting_structure": "a measured one from the Crystallography Open Database"}, "values": {"net_doping_per_cm3": [1e+18, 1e+19, 1e+20, 1e+21], "seebeck_coefficient_microvolt_per_K": {"300 K": [793, 595, 397, 205], "600 K": [873, 675, 477, 280], "900 K": [716, 708, 512, 314]}, "seebeck_coefficient_with_scattering_by_density_of_states_microvolt_per_K": {"300 K": [730, 532, 334, 143], "600 K": [834, 636, 438, 243], "900 K": [-187, 672, 496, 300]}, "conductivity_over_relaxation_time_1e18_per_ohm_m_s": {"300 K": [0.0046, 0.046, 0.46, 4.1], "600 K": [0.0024, 0.024, 0.24, 2.3], "900 K": [0.0019, 0.017, 0.17, 1.6]}, "undoped_seebeck_coefficient_microvolt_per_K": {"900 K": -872}, "undoped_seebeck_coefficient_with_scattering_by_density_of_states_microvolt_per_K": {"900 K": -901}, "undoped_conductivity_over_relaxation_time_1e18_per_ohm_m_s": {"900 K": 0.0026}, "undoped_carriers_of_each_sign_per_cm3": {"900 K": 7e+16}, "fermi_level_below_the_valence_band_top_eV": {"300 K": [-0.18, -0.13, -0.07, 0.0], "600 K": [-0.44, -0.32, -0.2, -0.07], "900 K": [-0.7, -0.52, -0.34, -0.16]}, "conductivity_mass_in_electron_masses": {"300 K": [6.1, 6.1, 6.2, 6.8], "600 K": [12, 12, 12, 12], "900 K": [17, 17, 17, 17]}, "seebeck_mass_in_electron_masses": {"300 K": [10, 10, 10, 10], "600 K": [9.5, 9.5, 9.5, 9.3], "900 K": [8.3, 8.3, 8.3, 8.2]}, "highest_power_factor_over_relaxation_time_1e10_W_per_m_K2_s": {"300 K": 17, "600 K": 18, "900 K": 16}, "doping_at_that_power_factor_per_cm3": {"300 K": 1e+21, "600 K": 1e+21, "900 K": 1e+21}, "seebeck_coefficient_at_that_power_factor_microvolt_per_K": {"300 K": 205, "600 K": 280, "900 K": 314}, "gap_of_these_bands_eV": 1.59}, "ground_state": {"method": "r²SCAN", "program": "dft", "energy_above_hull_meV_per_atom": 0, "magnetic_order": "none"}, "notes_on_the_results": {"notes": ["The undoped crystal's own electrons and holes change the coefficient by 10 μV/K or more up to 10¹⁸ per cm³ at 900 K, and the second set's often at heavier doping and lower temperature too. Those values hang on the gap, and on giving electrons and holes the same relaxation time. r²SCAN usually makes a gap too narrow. HSE06 gives these bands a gap of 3.12 eV.", "The holes are so heavy that they may hop rather than move in bands, which the calculation assumes.", "The bands have a gap of 1.59 eV, against a gap of 1.59 eV without spin–orbit coupling.", "Within 0.3 eV of their top, the valence bands have maxima at X (3 valleys, shared by 2 bands), at W (6 valleys, 0.10 eV lower), at Γ (one valley, 0.11 eV lower), at W (6 valleys, 0.21 eV lower) and further off at other points. Valleys with a barrier of under 15 meV between them count as one.", "The undoped values hang on the gap, and the coefficient above all on the assumption that electrons and holes have the same relaxation time. At 900 K they hold only for a perfect crystal, since a real one's defects can outnumber so few carriers. At 900 K the coefficient can be tens of μV/K off, since the sums count no state over 18 kT from the Fermi level. At 300 and 600 K the gap is too wide for the sums to give them.", "The highest power factor is sought among the dopings of 10¹⁷ to 10²¹ per cm³ that give the coefficient the carriers' own sign, and leave the Fermi level within 0.5 eV of the gap. At 300, 600 and 900 K it is still rising at one of those limits.", "The remaining notes are on the crystal's structure and ground state.", "Learned potentials relaxed some other structures of this formula and put them higher, and DFT didn't calculate them, so one may still be lower."], "on_the_method": {"known_error": "In our only tests with gaps over 1 eV in r²SCAN, on three oxides and TiCoSb, whose gaps reach 2.2 eV, it fell short of all 14 measured coefficients, typically by a third."}}, "run_times": {"this_property": ["r²SCAN+SOC single point with band energies, 3 runs (14 atoms, 4×4×4 k-mesh): from 8 s (bands at 16 k-points) to 11 s (bands at 40 k-points) on 16 vCPUs (AMD EPYC), summing to 27 s.", "BoltzTraP2, band interpolation and Boltzmann transport (14 atoms, 19 bands, 55 irreducible k-points): 8 s on 4 vCPUs (AMD EPYC).", "BoltzTraP2, band interpolation and search for valleys (14 atoms, 19 bands, 55 irreducible k-points): 3 s on 4 vCPUs (AMD EPYC).", "Together these used 7.9 vCPU-minutes."]}}